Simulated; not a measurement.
{"formula": "Ba2OI2", "space_group": "Ibam", "property": "spin–orbit splittings at the band edges", "method": {"name": "r²SCAN with spin–orbit coupling", "program": "dft", "known_error": "In our tests on 11 semiconductors with no atom heavier than tellurium, r²SCAN's split-off energies were typically 5% under the measured ones (in Carrier and Wei, arXiv:cond-mat/0403409), while its gaps are usually too narrow, and its spin splittings have had only one test against measurement (Sakano et al., arXiv:1205.3005)."}, "notes": ["The bands, and so the gap, were made self-consistent with spin–orbit coupling, with no atom moved.", "The crystal has an inversion, which with time reversal keeps every level twofold, so no band's spins are split.", "Coordinates of k are in the reciprocal axes of the conventional cell.", "The remaining notes are on the crystal's structure and ground state.", "The gap in r²SCAN+rVV10 is typically 20 to 30% too narrow, by our tests.", "With spin–orbit coupling a gap in r²SCAN+rVV10 is usually too narrow, so it needn't be nearer the real one than the gap without."], "caution": "Some of these results are doubtful; see the notes after them.", "values": {"r²SCAN_gap_without_the_coupling_eV": 3.28, "r²SCAN_gap_with_the_coupling_eV": 3.16, "valence_top_at": "Γ", "conduction_bottom_at": "zone-boundary point k = (0, 1, 0)", "valence_spin_splitting_meV": 0, "valence_spin_splitting_coefficient_α_eV_Å": 0, "conduction_spin_splitting_meV": 0, "conduction_spin_splitting_coefficient_α_eV_Å": 0}, "structure": {"cell": {"a": 7.445, "b": 14.012, "c": 6.794}, "sites": [["Ba", "8j", 0.174, 0.094, 0], ["O", "4a", 0, 0, 0.25], ["I", "8j", 0.1607, 0.3499, 0]], "relaxed_in": "r²SCAN+rVV10", "starting_structure": "a calculated one from the Materials Project"}, "ground_state": {"method": "r²SCAN+rVV10", "program": "dft", "energy_above_hull_meV_per_atom": 0, "magnetic_order": "none"}, "notes_on_the_results": {"notes": ["Without the coupling, the valence edge at Γ has three levels within 375 meV. With it, the second pair of levels there lies 212 meV lower than the first, and the third 512 meV lower. The closest fit to one threefold level has a split-off energy of 295 meV. That doesn't count as a value, since levels so far apart may be unrelated, and fit by chance.", "Without the coupling, the conduction edge isn't a threefold level that lies clear of the other bands, so it gets no split-off energy."]}, "run_times": {"this_property": ["r²SCAN single point, 2 runs (10 atoms): 13 s (32 k-points) and 23 s (135 k-points) on 4 vCPUs (AMD EPYC).", "r²SCAN single point with band energies, 3 runs (10 atoms, 32 k-points): from 17 s (bands at 11 k-points) to 32 s (bands at 61 k-points) on 4 vCPUs (AMD EPYC), summing to 69 s.", "r²SCAN+SOC single point with band energies (10 atoms, 32 k-points, with a search for the band edges over many further k-points): 14 s on 16 vCPUs (AMD EPYC).", "Together these used 11 vCPU-minutes."]}}